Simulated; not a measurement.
{"formula": "LiPb2GaBr6", "space_group": "R3", "property": "electric field gradients and quadrupole couplings", "method": {"name": "r²SCAN+rVV10", "program": "dft", "known_error": "In our tests on 74 crystals, 83 quadrupole couplings of various elements lay typically 10% from the measured ones, and within 25% four times in five, though small ones can be far off."}, "notes": ["The gradients are for atoms at rest. Vzz is the tensor's principal value of largest size. A coupling is the size of eQVzz/h, for the isotope's tabulated quadrupole moment Q (Stone, IAEA, INDC(NDS)-0833, 2021). A site's number counts its element's sites in the structure's order.", "Spin–orbit coupling is left out, which can move the gradients at and beside Pb. In our tests it moved some heavy elements' by next to nothing, and Bi's in Bi₂Se₃ by over half.", "We haven't compared a gradient at Pb1 and Pb2 with measurement, so the known error doesn't cover it.", "The remaining notes are on the crystal's structure and ground state.", "Without spin–orbit coupling, the gap in r²SCAN+rVV10 of a halide of Tl or Pb is typically about 10% too narrow.", "With spin–orbit coupling a gap in r²SCAN+rVV10 is usually too narrow, so it needn't be nearer the real one than the gap without."], "caution": "Some of these results are doubtful; see the notes after them.", "structure": {"cell": {"a": 7.378, "c": 20.359}, "sites": [["Li", "3a", 0, 0, 0], ["Pb", "3a", 0, 0, 0.192], ["Pb", "3a", 0, 0, 0.6829], ["Ga", "3a", 0, 0, 0.4927], ["Br", "9b", 0.0076, 0.7066, 0.0873], ["Br", "9b", 0.0338, 0.3481, 0.5952]], "relaxed_in": "r²SCAN+rVV10", "starting_structure": "a calculated one from the Alexandria database"}, "values": {"sites": {"Li": {"Vzz_1e21_V_per_m2": 0.0}, "Pb1": {"Vzz_1e21_V_per_m2": 0.22, "asymmetry": 0.0}, "Pb2": {"Vzz_1e21_V_per_m2": 3.66, "asymmetry": 0.0}, "Ga": {"Vzz_1e21_V_per_m2": 0.26, "asymmetry": 0.0, "isotope": "69Ga", "quadrupole_coupling_size_MHz": 1.09, "highest_NQR_line_MHz": 0.546}, "Br1": {"Vzz_1e21_V_per_m2": 12.7, "asymmetry": 0.73, "Vzz_axis": "at 88° to its shortest bond (to Li)", "isotope": "79Br", "quadrupole_coupling_size_MHz": 94.7, "highest_NQR_line_MHz": 51.4}, "Br2": {"Vzz_1e21_V_per_m2": 12.2, "asymmetry": 0.93, "Vzz_axis": "at 68° to its shortest bond (to Li)", "isotope": "79Br", "quadrupole_coupling_size_MHz": 90.8, "highest_NQR_line_MHz": 51.5}}}, "ground_state": {"method": "r²SCAN+rVV10", "program": "dft", "energy_above_hull_meV_per_atom": 84, "magnetic_order": "none"}, "notes_on_the_results": {"notes": ["By Löwdin's projections, Br1's p orbital along the axis of Vzz holds 1.71 electrons, and the two across it 1.85 each on average; Br2's p orbital along the axis of Vzz holds 1.72 electrons, and the two across it 1.86 each on average. These counts move charge from anions to cations, so they compare only between sites with like neighbours, and to about 0.03 electron. In our tests an imbalance of under 0.2 electron followed the gradient poorly.", "At Li, Vzz is under 0.005 in size, and is counted as zero.", "Where the asymmetry is near 1, Vzz's sign and axis say little."]}, "run_times": {"this_property": ["r²SCAN+rVV10 single point with electric field gradients (10 atoms, 5×5×5 k-mesh): 64 s on 4 vCPUs (Intel Xeon).", "r²SCAN+rVV10 single point (10 atoms, 5×5×5 k-mesh): 80 s on 4 vCPUs (Intel Xeon).", "Together these used 9.6 vCPU-minutes."]}}